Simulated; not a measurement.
{"formula": "PtSnSe", "space_group": "P2_13", "property": "relaxed structure and formation energy", "method": {"name": "r²SCAN", "program": "our DFT code", "known_error": "On compounds other than oxides and halides in our tests, it missed measured formation enthalpies by 0.06 eV per atom and volumes by 1.6% on average. Its competing phases and elements may have used any of our builds. Put on one zero, their energies agreed within 0.13 meV per atom in nine of ten, but about one magnetic run in fifty ended in another state."}, "notes": ["A learned potential took the relaxation's first steps, and DFT finished it. No distortion of lower symmetry was looked for, except any that an order of spins or orbitals brings, so the crystal may be unstable against one.", "The values with spin–orbit coupling rest on a further run, with no atom moved. All the others leave it out. In our tests on six compounds, our DFT code and VASP differed by 0.01 eV per atom on average in the coupling's effect on the formation energy.", "The hull is built from a list of measured and predicted phases of these elements, in the same method. Most of those were relaxed by a learned potential and then loosely by DFT, which in a few left the potential's cell as it was.", "In our tests the cohesive energies of 22 transition metals missed by 0.4 eV per atom on average, and a compound carries its elements' errors in proportion.", "The formation energy is relative to fcc Pt, grey Sn and trigonal Se.", "The relaxed crystal is itself among the listed phases, one from the Materials Project."], "caution": "Some of these results are doubtful; see the notes after them.", "values": {"formation_energy_eV_per_atom": -0.632, "energy_above_hull_meV_per_atom": 7, "cohesive_energy_eV_per_atom": 4.46, "band_gap_eV": 0.6, "gap_is_direct": false, "least_direct_gap_eV": 0.92, "density_g_per_cm3": 10.34, "volume_Å3_per_atom": 21.03, "magnetic_order": "none", "formation_energy_with_spin_orbit_eV_per_atom": -0.614, "band_gap_with_spin_orbit_eV": 0.6, "least_direct_gap_with_spin_orbit_eV": 0.92, "dimensions_of_bonding": 3, "is_polar": false, "nearest_neighbours_Å": {"Pt–Se": 2.61, "Pt–Sn": 2.64}, "neighbours": {"Pt": "3 Se at 2.61 Å and 3 Sn at 2.64 Å", "Sn": "3 Pt at 2.64 Å and 1 Se at 2.67 Å [6 more Se at 3.55 Å]", "Se": "3 Pt at 2.61 Å and 1 Sn at 2.67 Å"}, "shortest_distances_of_other_pairs_Å": {"Sn–Sn": 3.87}, "lowest_mixture_of_other_formulas": [{"formula": "PtSn", "space_group": "P6_3/mmc", "share_of_atoms": 0.5, "formation_energy_eV_per_atom": -0.607, "structure_is_from": "the Materials Project"}, {"formula": "PtSnSe4", "space_group": "P-1", "share_of_atoms": 0.5, "formation_energy_eV_per_atom": -0.475, "structure_is_from": "our own calculations"}], "energy_above_that_mixture_meV_per_atom": -92}, "structure": {"cell": {"a": 6.319}, "sites": [["Pt", "4a", 0.003, 0.003, 0.003], ["Sn", "4a", 0.378, 0.378, 0.378], ["Se", "4a", 0.6221, 0.6221, 0.6221]], "relaxed_in": "r²SCAN", "before_relaxation": {"source": "a calculated one from the Materials Project", "space_group": "P2_13", "cell": {"a": 6.322}, "sites": [["Pt", "4a", 0.0033, 0.0033, 0.0033], ["Sn", "4a", 0.378, 0.378, 0.378], ["Se", "4a", 0.6221, 0.6221, 0.6221]]}}, "notes_on_the_results": {"notes": ["With a gap as narrow as this crystal's, r²SCAN can put the wrong valley lowest, as it does in Ge.", "Through its 3 Se, Pt shares corners with 6 Pt (Pt–Se–Pt 117°). That count leaves out Sn.", "The crystal lies 7 meV per atom above another structure of this formula, one built by analogy with a form of PtGeSe, in space group Pca2_1. That structure has a formation energy of −0.640 eV per atom and 21.0 Å³ per atom, and is listed with 12 atoms in its primitive cell. On its own mesh of k-points, that structure's gap is 0.6 eV in r²SCAN (a full calculation, which looks between those k-points, may find it up to 1 eV narrower, or closed).", "No moments survive from a start with parallel spins.", "The band gap is indirect, from a point near k = (0.35, 0, 0.32) to a point near k = (0.12, 0, 0). The least direct gap lies at a point near k = (0.2, 0, 0). Here k is in the reciprocal axes of the conventional cell.", "At its size, the gap in r²SCAN is typically 20 to 40% too narrow, by our tests, and can be under half the real one."]}, "run_times": {"relaxation_and_ground_state": ["The learned potential PET-MAD, first guess at the structure, which DFT may not use (12 atoms): 11 s on 4 vCPUs (AMD EPYC).", "Our DFT code, r²SCAN single point, 4 runs (12 atoms): from 8 s (54 k-points) to 16 s (250 k-points) on 4 vCPUs (AMD EPYC), summing to 53 s.", "Our DFT code, r²SCAN relaxation (12 atoms, 5×5×5 k-mesh, 5 steps): 19 s on 4 vCPUs (AMD EPYC).", "Our DFT code, r²SCAN single point with band energies, 2 runs (12 atoms, 5×5×5 k-mesh): 19 s (bands at 37 k-points) and 21 s (bands at 26 k-points) on 4 vCPUs (AMD EPYC).", "Our DFT code, r²SCAN+SOC single point with band energies, 2 runs (12 atoms, 54 k-points, bands at 12 k-points): 14 to 16 s each on 16 vCPUs (AMD EPYC).", "Together these used 16 vCPU-minutes."]}}